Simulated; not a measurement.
{"formula": "Tl5Ag3(P2S6)2", "space_group": "C2/c", "property": "effective masses", "method": {"name": "r²SCAN+rVV10 without spin–orbit coupling or phonons, as the bare bands' conductivity masses, averaged over each edge's carriers at 300 K", "program": "The DFT code and BoltzTraP2 26.3.1", "known_error": "In our tests against HSE06 with spin–orbit coupling, r²SCAN's mean masses were 8% off for the electrons of 12 semiconductors and 13% off for the holes of nine, which were mostly too light."}, "notes": ["A carrier's mass is the harmonic mean over directions.", "The distance to the next band is the least at one k-point, among the states within 0.1 eV of the edge.", "Spin–orbit coupling on its heavy atoms can change the masses markedly.", "Coordinates of k are in the reciprocal axes of the conventional cell.", "The remaining notes are on the crystal's structure and ground state.", "r²SCAN+rVV10 puts Cu's and Ag's filled d levels too high, so such a compound's gap is typically 0.6 to 1.1 eV too narrow, and can close.", "With spin–orbit coupling a gap in r²SCAN+rVV10 is usually too narrow, so it needn't be nearer the real one than the gap without."], "caution": "The crystal's structure or ground state is in some doubt; see the notes after the results.", "values": {"electron_mass_mₑ": 1.1, "electron_masses_by_direction_mₑ": {"at 15° from c": 0.68, "at 15° from the normal to the bc plane": 1.4, "along b": 2.0}, "electron_density_of_states_mass_mₑ": 1.6, "effective_density_of_conduction_states_at_300_K_per_cm3": 5e+19, "conduction_bottom_at": "Γ", "distance_to_the_next_conduction_band_eV": 0.03, "hole_mass_mₑ": 1.7, "hole_masses_by_direction_mₑ": {"at 2° from a": 0.76, "along b": 3.6, "at 2° from the normal to the ab plane": 4.8}, "hole_density_of_states_mass_mₑ": 4.6, "effective_density_of_valence_states_at_300_K_per_cm3": 2.5e+20, "valence_top_at": "zone-boundary point k = (0.5, 0.5, 0)", "distance_to_the_next_valence_band_eV": 0.0}, "structure": {"cell": {"a": 25.682, "b": 7.37, "c": 12.884, "beta": 109.79}, "sites": [["Tl", "4e", 0, 0.0029, 0.25], ["Tl", "8f", 0.1579, 0.1053, 0.6157], ["Tl", "8f", 0.1601, 0.3714, 0.2689], ["Ag", "4e", 0, 0.5199, 0.25], ["Ag", "8f", 0.117, 0.344, 0.9624], ["P", "8f", 0.015, 0.352, 0.5074], ["P", "8f", 0.2393, 0.1584, 0.9244], ["S", "8f", 0.0526, 0.1906, 0.0458], ["S", "8f", 0.063, 0.3176, 0.668], ["S", "8f", 0.0628, 0.3282, 0.4096], ["S", "8f", 0.1604, 0.0689, 0.8887], ["S", "8f", 0.2042, 0.4563, 0.5305], ["S", "8f", 0.2464, 0.3183, 0.8013]], "relaxed_in": "r²SCAN+rVV10", "starting_structure": "a calculated one from the Materials Project"}, "ground_state": {"method": "r²SCAN+rVV10", "program": "dft", "energy_above_hull_meV_per_atom": 0, "magnetic_order": "none"}, "notes_on_the_results": {"notes": ["The remaining notes are on the crystal's structure and ground state.", "The ground state's band edges weren't searched for again with spin–orbit coupling, so its gap with that may be too wide."]}, "run_times": {"this_property": ["r²SCAN+rVV10 single point with band energies, 7 runs (48 atoms, 9 k-points): from 7 s (bands at 1 k-point) to 3.3 min (bands at 320 k-points) on 16 vCPUs (AMD EPYC), summing to 10 min.", "BoltzTraP2, band interpolation and Boltzmann transport (48 atoms, 8 bands, 662 irreducible k-points): 9 s on 4 vCPUs (AMD EPYC).", "Together these used 2.7 vCPU-hours."]}}